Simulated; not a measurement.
{"formula": "Cu3Zn", "space_group": "I4/mmm", "property": "electric field gradients and quadrupole couplings", "method": {"name": "r²SCAN", "program": "dft", "known_error": "In our tests on 74 crystals, 83 quadrupole couplings of various elements lay typically 10% from the measured ones, and within 25% four times in five, though small ones can be far off."}, "notes": ["The gradients are for atoms at rest. Vzz is the tensor's principal value of largest size. A coupling is the size of eQVzz/h, for the isotope's tabulated quadrupole moment Q (Stone, IAEA, INDC(NDS)-0833, 2021). A site's number counts its element's sites in the structure's order."], "caution": "Some of these results are doubtful; see the notes after them.", "values": {"sites": {"Cu1": {"Vzz_1e21_V_per_m2": -2.11, "asymmetry": 0.1, "Vzz_axis": "at right angles to c", "isotope": "63Cu", "quadrupole_coupling_size_MHz": 11.2, "highest_NQR_line_MHz": 5.61}, "Cu2": {"Vzz_1e21_V_per_m2": 0.85, "asymmetry": 0.0, "Vzz_axis": "along c", "isotope": "63Cu", "quadrupole_coupling_size_MHz": 4.54, "highest_NQR_line_MHz": 2.27}, "Cu3": {"Vzz_1e21_V_per_m2": -2.0, "asymmetry": 0.0, "Vzz_axis": "along c", "isotope": "63Cu", "quadrupole_coupling_size_MHz": 10.7, "highest_NQR_line_MHz": 5.33}, "Zn": {"Vzz_1e21_V_per_m2": 0.01}}}, "structure": {"cell": {"a": 3.619, "c": 14.549}, "sites": [["Cu", "4c", 0, 0.5, 0], ["Cu", "4d", 0, 0.5, 0.25], ["Cu", "4e", 0, 0, 0.1233], ["Zn", "4e", 0, 0, 0.3736]], "relaxed_in": "r²SCAN", "starting_structure": "a calculated one from the Alexandria database"}, "ground_state": {"method": "r²SCAN", "program": "dft", "energy_above_hull_meV_per_atom": 0, "magnetic_order": "none"}, "notes_on_the_results": {"notes": ["By Löwdin's projections, Cu1's d orbitals hold 9.81 electrons, and dxy + dx²−y² − (dxz + dyz)/2 − dz² is 0.00, with z along the axis of Vzz; Cu2's d orbitals hold 9.81 electrons, and dxy + dx²−y² − (dxz + dyz)/2 − dz² is 0.00, with z along the axis of Vzz; Cu3's d orbitals hold 9.81 electrons, and dxy + dx²−y² − (dxz + dyz)/2 − dz² is 0.00, with z along the axis of Vzz. These counts move charge from anions to cations, so they compare only between sites with like neighbours, and to about 0.03 electron. A positive imbalance makes Vzz more positive, but uneven p orbitals, which aren't counted, often outweigh it.", "At Zn, a coarser mesh of k-points may change the gradient by up to a quarter, or by 0.04 × 10²¹ V/m² where it is small.", "At Zn the asymmetry comes out as 0.00, and 67Zn's coupling and highest NQR line as 0.024 and 0.007 MHz. Only Vzz is given as a value, and it shows only that the gradient is near zero, since in a metal so small a one may be mostly the k-mesh's noise."]}, "run_times": {"this_property": ["r²SCAN single point with electric field gradients (8 atoms, 4,096 k-points): 14 s on 16 vCPUs (AMD EPYC).", "r²SCAN single point with electric field gradients (8 atoms, 1,944 k-points): 39 s on 4 vCPUs (AMD EPYC).", "r²SCAN single point (8 atoms, 1,125 k-points): 22 s on 4 vCPUs (AMD EPYC).", "Together these used 7.8 vCPU-minutes."]}}